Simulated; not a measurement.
{"formula": "Ni", "space_group": "Fm-3m", "property": "the elastic constants, and the bulk, shear and Young's moduli", "method": {"name": "small strains, starting from the crystal as relaxed in LAK", "program": "VASP 6.6.1", "run_in": "LAK", "as_run": ["VASP strained the relaxed crystal, in LAK."], "in_general": "The cell is strained slightly along each independent direction, its atoms are relaxed, and the elastic constants are read from the stresses, in the ground state's own method and magnetic order. The moduli are Hill's means for a dense polycrystal at 0 K. They say how a perfect crystal gives at first, and nothing of when it yields or breaks. Our DFT code, VASP or ABINIT gives the forces and stresses, and our own scripts fit the constants to them. Outside our DFT code they also relax the atoms, and they correct VASP's stress for its cutoff."}, "notes": ["VASP strained the relaxed crystal, in LAK."], "caution": "Some of these results are doubtful; see the notes after them.", "values": {"bulk_modulus_in_GPa": null, "shear_modulus_in_GPa": null, "Young's_modulus_in_GPa": null}, "structure": {"cell": {"a": 3.553}, "sites": [["Ni", "4a", 0, 0, 0]], "relaxed_in": "LAK", "starting_structure": "a measured one from the Crystallography Open Database"}, "notes_on_the_results": {"notes": ["Stiffness: no reliable result. A strained cell lies 0.9 meV per atom higher than it would if its stress were linear in the strain, so the stresses give no reliable elastic constants. That can happen where a strain lets an open shell's orbitals or spins settle into another state, or where the crystal is near an instability.", "A linear fit to the stresses all the same gives, in GPa, C₁₁ = 269, C₁₂ = 137, C₄₄ = 125 (atoms relaxed under strains of about 2%). Hill's mean of those gives a bulk modulus of 181 GPa and a shear modulus of 96.6 GPa. These numbers may be far off, and don't count as results."]}, "run_times": {"this_calculation": ["The learned potential PET-OMat, finite-difference Hessian to precondition DFT's relaxation, 3 runs (1 atom): 1 s each on 4 vCPUs (Intel Xeon), summing to 3 s.", "VASP, LAK relaxation in a fixed cell for the elastic constants, 3 runs (1 atom, 32×32×32 k-mesh, spin-polarised, 1 step): 58 s to 14 min each on 16 vCPUs, summing to 25 min.", "Together these used 6.8 vCPU-hours."]}}